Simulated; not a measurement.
{"formula": "C5H9NO5Rh", "space_group": "P-1", "property": "Bader charges", "method": {"name": "r²SCAN+rVV10, with Bader's analysis of the density", "program": "our DFT code", "known_error": "In our tests on over 100 crystals, our DFT code's and VASP's mean charges of an element differed by 0.01 e in the median, and by about 0.3 e at most, in perchlorates, where our DFT code's match a calculation with all the electrons."}, "notes": ["Sites are numbered by element in the order of the structure's list, and are given only where an element's atoms differ by 0.05 e or more.", "A Bader charge is not an oxidation state: in a salt it's usually smaller, and in an alloy it also counts how the atoms share the space.", "Our own script averages the atoms' charges, and gives any maximum of the density on a bond between two like atoms of a non-metal or metalloid to those atoms.", "The remaining notes are on the crystal's structure and ground state.", "In a crystal of molecules, the gap in r²SCAN+rVV10 was typically 35 to 45% narrower than by G₀W₀ in our tests."], "structure": {"cell": {"a": 6.418, "b": 7.065, "c": 9.641, "alpha": 97.08, "beta": 97.9, "gamma": 112.32}, "sites": [["N", "2i", 0.1837, 0.2361, 0.4795], ["H", "2i", 0.0689, 0.7576, 0.4073], ["H", "2i", 0.0327, 0.6391, 0.1444], ["H", "2i", 0.1068, 0.1224, 0.2648], ["H", "2i", 0.1943, 0.2639, 0.6978], ["H", "2i", 0.1801, 0.4801, 0.6275], ["H", "2i", 0.2872, 0.414, 0.0636], ["H", "2i", 0.4111, 0.1108, 0.5618], ["H", "2i", 0.4413, 0.1819, 0.3919], ["H", "2i", 0.4586, 0.6236, 0.4503], ["Rh", "2i", 0.3809, 0.9376, 0.883], ["C", "2i", 0.0413, 0.1776, 0.3537], ["C", "2i", 0.1179, 0.3103, 0.6071], ["C", "2i", 0.1718, 0.7478, 0.1026], ["C", "2i", 0.3493, 0.2902, 0.0453], ["C", "2i", 0.4073, 0.225, 0.4961], ["O", "2i", 0.1324, 0.7413, 0.9696], ["O", "2i", 0.1529, 0.8183, 0.6639], ["O", "2i", 0.2678, 0.1682, 0.9256], ["O", "2i", 0.3535, 0.8627, 0.1919], ["O", "2i", 0.4933, 0.286, 0.1469]], "relaxed_in": "r²SCAN+rVV10", "starting_structure": "a measured one from the Crystallography Open Database"}, "values": {"mean_charges_e": {"N": -1.31, "H": 0.08, "Rh": 1.09, "C": 1.09, "O": -1.19}, "charges_of_unlike_sites_e": {"H1": 0.06, "H2": 0.11, "H3": 0.09, "H4": 0.07, "H5": 0.08, "H6": 0.09, "H7": 0.08, "H8": 0.08, "H9": 0.03, "C1": 1.5, "C2": 0.3, "C3": 1.67, "C4": 1.67, "C5": 0.32}, "mean_basin_volumes_Å3": {"N": 11.2, "H": 6.1, "Rh": 13.4, "C": 7.5, "O": 15.2}}, "ground_state": {"method": "r²SCAN+rVV10", "program": "our DFT code", "energy_above_hull_meV_per_atom": 201, "magnetic_order": "none"}, "run_times": {"this_property": ["Our DFT code, r²SCAN+rVV10 single point with Bader charges (42 atoms, 120 k-points): 15 s on 16 vCPUs (AMD EPYC)."]}}